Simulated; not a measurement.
{"formula": "Ca4Zn3", "space_group": "R-3m", "property": "Bader charges", "method": {"name": "r²SCAN, with Bader's analysis of the density", "program": "our DFT code", "known_error": "In our tests on over 100 crystals, our DFT code's and VASP's mean charges of an element differed by 0.01 e in the median, and by about 0.3 e at most, in perchlorates, where our DFT code's match a calculation with all the electrons."}, "notes": ["Sites are numbered by element in the order of the structure's list, and are given only where an element's atoms differ by 0.05 e or more.", "A Bader charge is not an oxidation state: in a salt it's usually smaller, and in an alloy it also counts how the atoms share the space.", "Our own script averages the atoms' charges, and gives any maximum of the density on a bond between two like atoms of a non-metal or metalloid to those atoms.", "Electrons between the atoms, as in an electride, count as an atom's unless the density has a maximum there."], "values": {"mean_charges_e": {"Ca": 1.24, "Zn": -1.66}, "charges_of_unlike_sites_e": {"Ca1": 1.21, "Ca2": 1.27, "Zn1": -1.38, "Zn2": -1.8}, "mean_basin_volumes_Å3": {"Ca": 17.7, "Zn": 41.1}}, "structure": {"cell": {"a": 5.185, "c": 25.032}, "sites": [["Ca", "6c", 0, 0, 0.1247], ["Ca", "6c", 0, 0, 0.3755], ["Zn", "3a", 0, 0, 0], ["Zn", "6c", 0, 0, 0.2525]], "relaxed_in": "r²SCAN", "starting_structure": "a calculated one from the Alexandria database"}, "ground_state": {"method": "r²SCAN", "program": "our DFT code", "energy_above_hull_meV_per_atom": 57, "magnetic_order": "none"}, "run_times": {"this_property": ["Our DFT code, r²SCAN single point with Bader charges (7 atoms, 500 k-points): 16 s on 4 vCPUs (AMD EPYC)."]}}